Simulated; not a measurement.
{"formula": "TiMoZn2", "space_group": "P4/mmm", "property": "optical response and colour of a metal", "method": {"name": "r²SCAN", "program": "dft", "known_error": "In our tests on 21 metals, its reflectance near 633 nm missed the measured one by 4 percentage points in the median, but by 19 to 28 in copper, TiN and AuAl₂, and in an earlier test by 38 in VN."}, "notes": ["The spectrum is that of independent particles, without local fields or spin–orbit coupling. The free electrons' damping isn't calculated, but taken as 0.1 eV. The transitions between bands are smeared by 0.1 eV, and their lifetimes, which would smooth peaks and dips, are left out.", "A reflectance is a flat surface's at normal incidence, and the colour is that of its mirror reflection in daylight. They and ε are means over polarisations. The film is free-standing and has that mean ε, and the sunlight is AM1.5G. The sphere is far smaller than the wavelength, and a value for a range is a mean over photon energy.", "The lowest plasmon is taken as the first energy at which ε₁ rises through zero with an ε₂ under 2, or under 5 if that zero is sharp. The strongest peak of energy loss can lie far higher. Over 8 eV ε₁ often grazes zero, so the plasmon can be many eV wide, and another zero could have counted. Its energy hasn't been tested against measurement."], "values": {"unscreened_plasma_energy_of_free_electrons_eV": 4.31, "least_unscreened_plasma_energy_over_polarisations_eV": 3.09, "polarisation_of_plasmon_and_onset": "across c", "lowest_plasmon_eV": 16.2, "interband_onset_eV": null, "reflectance_percent": {"450 nm": 57, "550 nm": 56, "633 nm": 55, "650 nm": 55}, "permittivity_at_633_nm": {"ε1": 5.9, "ε2": 26}, "interband_ε2": {"0.5 eV": 48, "0.75 eV": 34, "1 eV": 33, "1.25 eV": 28, "1.5 eV": 28, "2 eV": 26, "3 eV": 21, "5 eV": 5.5}, "colour_CIELAB": {"L*": 80, "a*": 0, "b*": -1, "C*": 1}, "sunlight_absorbed_by_an_opaque_piece_percent": 41, "daylight_through_a_10_nm_film_percent": 17, "width_of_hyperbolic_range_eV": 0.0, "absorption_of_a_small_sphere_in_water_um2_per_um3": {"400 to 700 nm": 10, "700 to 1350 nm": 4.5}, "mean_interband_ε2_from_800_to_2500_nm": 33}, "structure": {"cell": {"a": 3.749, "c": 4.159}, "sites": [["Ti", "1a", 0, 0, 0], ["Mo", "1c", 0.5, 0.5, 0], ["Zn", "2e", 0, 0.5, 0.5]], "relaxed_in": "r²SCAN", "starting_structure": "a calculated one from the Alexandria database"}, "ground_state": {"method": "r²SCAN", "program": "dft", "energy_above_hull_meV_per_atom": 82, "magnetic_order": "none"}, "notes_on_the_results": {"notes": ["The free electrons' plasma energy is 4.31 eV (4.8 across c and 3.1 along c). The plasmon is given for light polarised across c, where the crystal conducts best. That polarisation's ε₁ first rises through zero at 1.27 eV, but with an ε₂ of 34 that is too damped to count as a plasmon. The lowest zero that is sharp, or has little loss, is the plasmon at 16.20 eV.", "Up to 8 eV, the mean ε₂ of the transitions between bands has a local peak of 10 at 6.7 eV. For light polarised across c, the ε₂ of the transitions between bands is already over 1 at 0.3 eV, the lowest energy that is looked at, so no onset is given. A clear window, in which it stays under 1 just above the plasmon, is looked for only where the plasmon lies under 5 eV.", "Between 0.5 and 5 eV, a small sphere of it in water absorbs with its most prominent peak at 4.84 eV, where its cross-section for each volume is 83 μm² per μm³ and ε is −1.4 + 3.9i for the polarisation that absorbs most. The sphere's plasmon needs ε₁ near −3.5 and a small ε₂.", "From 6.09 eV to 6.65 eV, ε₁ is negative for one polarisation and positive for another, and that is the widest of several such stretches. But to count as hyperbolic it has to be larger in size than ε₂ in both, and no such range is 0.05 eV wide. Within that stretch it comes nearest at 6.34 eV, where ε is 1.3 + 7.7i across c and −1.0 + 6.6i along c."]}, "run_times": {"this_property": ["r²SCAN single point with independent-particle optics (4 atoms, 1,008 k-points, 252-point k-mesh for the optics, 55 bands, k·p interpolation between the k-points): 43 s on 4 vCPUs (Intel Xeon)."]}}